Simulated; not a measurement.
{"formula": "Ti3GeO7", "space_group": "P2_1/m", "property": "point defect", "of": {"defect": "O vacancy", "site": ["O", "2e", 0.0672, 0.25, 0.2176]}, "method": {"name": "r²SCAN supercell at one k-point, searched from several starting structures in PBEsol, corrected for its size, and set against HSE06's band edges", "program": "VASP 6.6.1, with our DFT code for the band edges and the permittivity, and pydefect 0.10.1 for the correction", "known_error": "Seven anion vacancies' levels were 0.6 eV from measured ones on average; formation energies were 0.5 eV off for Schottky and Frenkel pairs, nearly all in halides, and a like calculation of neutral oxygen vacancies was 0.8 eV off."}, "notes": ["The remaining notes are on the crystal's structure and ground state.", "The gap in r²SCAN is typically 20 to 30% too narrow, by our tests."], "caution": "Some of these results are doubtful; see the notes after them.", "structure": {"cell": {"a": 6.529, "b": 3.741, "c": 10.682, "beta": 96.98}, "sites": [["Ti", "2e", 0.0453, 0.25, 0.392], ["Ti", "2e", 0.1929, 0.25, 0.0641], ["Ti", "2e", 0.7415, 0.25, 0.1601], ["Ge", "2e", 0.488, 0.25, 0.619], ["O", "2e", 0.0672, 0.25, 0.2176], ["O", "2e", 0.2429, 0.25, 0.8803], ["O", "2e", 0.3527, 0.25, 0.4549], ["O", "2e", 0.4544, 0.25, 0.1271], ["O", "2e", 0.7485, 0.25, 0.3328], ["O", "2e", 0.8567, 0.25, 0.9825], ["O", "2e", 0.9612, 0.25, 0.5728]], "relaxed_in": "r²SCAN", "starting_structure": "a guess, made by putting other elements into another crystal's structure, and relaxing or resizing it with learned potentials"}, "values": {"stable_charges": null, "transition_levels": null, "formation_energy_with_fermi_level_at_valence_band_top_eV": null, "formation_energy_with_fermi_level_in_mid_gap_eV": null}, "ground_state": {"method": "r²SCAN", "program": "our DFT code", "energy_above_hull_meV_per_atom": 79, "magnetic_order": "none"}, "notes_on_the_results": {"notes": ["By its imaginary polar vibration the perfect crystal would distort at 0 K, and these numbers are for the undistorted form.", "Charges from +2 to 0 were calculated, in a supercell of 88 atoms whose images lie 9.9 Å apart. There, at one mean-value k-point, away from Γ, VASP relaxed nine defect structures with PBEsol, and then, with r²SCAN, the best at each charge that the defect held. A relaxation stops, often at its first step in the second functional, once it is predicted to gain under 4 meV more in the first or 8 meV in the second, and that gain is counted. One that runs out of steps may have up to 50 meV left. The size correction (after Kumagai and Oba) uses a static permittivity taken as 33 to over 200 by axis. In our DFT code's perturbation theory with r²SCAN a polar vibration is imaginary, at 157i cm⁻¹, so the crystal has no static permittivity of its own, and that vibration is taken as real and very soft. Of three sites it is on the one that is lowest at a charge of +2, by 0.47 and 1.57 eV in PBEsol. Its other charges were started only there, and on another site its levels may differ. Of the seven sites that O has, only three were calculated.", "In our DFT code's perturbation theory with r²SCAN a polar vibration at Γ is imaginary, at 157i cm⁻¹, so the crystal would distort, unless zero-point motion or heat holds it. The numbers below are for its undistorted form, and may include some of that distortion's gain. Any correction for the cell's size uses a stand-in for its permittivity. So they are printed only as calculated, and, whatever is said below, none counts as a value.", "The band edges are HSE06's, by our DFT code, 3.0 eV apart. Aligned by the mean electrostatic potential, HSE06's valence-band top lies 0.38 eV below r²SCAN's, and its conduction-band bottom 0.54 eV above r²SCAN's, whose gap is 2.09 eV with the supercell's settings. Unless it is said below, a deep level stays put while those edges move, so its depth changes by that edge's shift.", "As the Fermi level rises through the gap, the defect's charge goes from +2 to +1, then 0. (+2/+1) lies 2.54 eV above the valence-band top and 0.47 eV below the conduction-band bottom: its electron traps itself on a single Ti (one with 5 O neighbours). That comes from the closed shell's own orbital, counted from the band edge, which avoids the self-interaction that spreads such a carrier. This level moves with that edge, so HSE06's shift is no part of its depth. (+1/0) isn't settled: at a charge of 0, a further electron may well be held like the one before it, but this method can't show by how much. It isn't known whether the defect can turn negative.", "At a charge of +2, one O atom nearby moves 2.3 Å, into the empty site (so that the vacancy is then on that atom's site), and then has 3 Ti at 1.92 to 2.07 Å. At a charge of +1 the defect has the trapped electron. 71% of its orbital is on one Ti. The Ti's 5 bonds to O, of 1.85 to 1.98 Å, lengthen by between 0.01 and 0.07 Å.", "Formation energy: −1.45 eV with the Fermi level in mid-gap (−4.47 eV at the valence-band top and 1.09 eV or less at the conduction-band bottom), under the conditions of growth that favour the defect most, with a chemical potential, counted from the element at 0 K, of −2.73 eV for O, in equilibrium with elemental Ge and solid GeO₂ from the Materials Project. Where the energy is below zero, the defect would form until it had moved the Fermi level. These energies put the crystal 79 meV per atom above its competing phases of other formulas, so it is taken as level with them, which narrows the chemical potentials' range or fixes them.", "At a charge of +1 the defect can capture a hole from the valence-band top, which frees 2.54 eV. The atoms then move, by 1.6 amu^½ Å in mass-weighted distance, and give 0.65 eV to phonons, so the emission peaks at 1.89 eV. Of that relaxation, 0.31 eV is the correction for the cell's size, mostly for the ions' polarisation beyond it. The motion and its forces are only those within the cell. By the forces that set off that motion, the phonons' mean energy is 93 meV, and so the Huang–Rhys factor is 7.1. That makes the band 0.58 eV wide at half its height in the cold, and 0.60 eV at 300 K. The two states' parabolas cross 1.4 eV up, which is the classical barrier to capture without light. Any error in HSE06's gap passes into these energies.", "At a charge of +2 the vacancy has moved from the site that is named to a neighbouring one, which may be of another kind. Only the nearest neighbours are listed, so longer bonds may be left out."]}, "run_times": {"this_property": ["Our DFT code, r²SCAN single point (22 atoms, 36 k-points): 11 s on 4 vCPUs (AMD EPYC).", "Our DFT code, HSE06 single point with band energies (22 atoms, 36 k-points, bands at 5 k-points): 2.4 min on 16 vCPUs (AMD EPYC).", "Our DFT code, r²SCAN single point with band energies (22 atoms, 80 k-points, bands at 4 k-points): 15 s on 4 vCPUs (AMD EPYC).", "Our DFT code, r²SCAN DFPT Γ-point phonons, permittivity and Born charges with their ground state (22 atoms, 60 k-points, further k-points of its own for the field's response): 56 s on 16 vCPUs (AMD EPYC).", "pydefect, finite-size charge corrections, 14 runs: 2 to 7 s each on 4 vCPUs, summing to 51 s.", "Its runs, timed or not, include those on the perfect crystal, and any on an element, but not those behind its hull of competing phases."]}}